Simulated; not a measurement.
{"formula": "MgAgIn", "space_group": "P-62m", "property": "optical response and colour of a metal", "method": {"name": "r²SCAN", "program": "dft", "known_error": "In our tests on 21 metals, its reflectance near 633 nm missed the measured one by 4 percentage points in the median, but by 19 to 28 in copper, TiN and AuAl₂, and in an earlier test by 38 in VN."}, "notes": ["The spectrum is that of independent particles, without local fields or spin–orbit coupling. The free electrons' damping isn't calculated, but taken as 0.1 eV. The transitions between bands are smeared by 0.1 eV, and their lifetimes, which would smooth peaks and dips, are left out.", "A reflectance is a flat surface's at normal incidence, and the colour is that of its mirror reflection in daylight. They and ε are means over polarisations. The film is free-standing and has that mean ε, and the sunlight is AM1.5G. The sphere is far smaller than the wavelength, and a value for a range is a mean over photon energy.", "r²SCAN puts the filled d bands of Ag too high, so any transitions from them begin too low, in a true metal by some tenths of an eV.", "The lowest plasmon is taken as the first energy at which ε₁ rises through zero with an ε₂ under 2, or under 5 if that zero is sharp. The strongest peak of energy loss can lie far higher. Over 8 eV ε₁ often grazes zero, so the plasmon can be many eV wide, and another zero could have counted. Its energy hasn't been tested against measurement."], "caution": "The crystal's structure or ground state is in some doubt; see the notes after the results.", "structure": {"cell": {"a": 7.973, "c": 3.321}, "sites": [["Mg", "3f", 0.2868, 0, 0], ["Ag", "1b", 0, 0, 0.5], ["Ag", "2c", "1/3", "2/3", 0], ["In", "3g", 0.6285, 0, 0.5]], "relaxed_in": "r²SCAN", "starting_structure": "a calculated one from the Alexandria database"}, "values": {"unscreened_plasma_energy_of_free_electrons_eV": 6.49, "least_unscreened_plasma_energy_over_polarisations_eV": 5.83, "polarisation_of_plasmon_and_onset": "along c", "lowest_plasmon_eV": 9.87, "interband_onset_eV": null, "reflectance_percent": {"450 nm": 83, "550 nm": 80, "633 nm": 76, "650 nm": 75}, "permittivity_at_633_nm": {"ε1": -19, "ε2": 28}, "interband_ε2": {"0.5 eV": 109, "0.75 eV": 58, "1 eV": 45, "1.25 eV": 30, "1.5 eV": 29, "2 eV": 27, "3 eV": 7.1, "5 eV": 1.9}, "plasmonic_quality_−ε1/ε2_at_633_nm": 0.69, "colour_CIELAB": {"L*": 91, "a*": -2, "b*": -2, "C*": 3}, "sunlight_absorbed_by_an_opaque_piece_percent": 21, "daylight_through_a_10_nm_film_percent": 14, "width_of_hyperbolic_range_eV": 0.0, "absorption_of_a_small_sphere_in_water_um2_per_um3": {"400 to 700 nm": 7.0, "700 to 1350 nm": 2.9}, "mean_interband_ε2_from_800_to_2500_nm": 48}, "ground_state": {"method": "r²SCAN", "program": "dft", "energy_above_hull_meV_per_atom": 35, "magnetic_order": "none"}, "notes_on_the_results": {"notes": ["The free electrons' plasma energy is 6.49 eV (5.8 across c and 7.6 along c). The plasmon is given for light polarised along c, where the crystal conducts best. With the transitions between bands, the lowest plasmon lies at 9.87 eV, where that polarisation's ε₁ rises through zero and ε₂, with the free electrons' part, is 0.72.", "For light polarised along c, the ε₂ of the transitions between bands is already over 1 at 0.3 eV, the lowest energy that is looked at, so no onset is given. A clear window, in which it stays under 1 just above the plasmon, is looked for only where the plasmon lies under 5 eV.", "At 633 nm, by axis, ε is −12 + 36i across c and −35 + 12i along c. Depending on the polarisation, it reflects 69% across c and 90% along c, a contrast of 21 points.", "The absorption of a small sphere of it in water has no strong, clear peak between 0.5 and 5 eV, but rises to 297 μm² per μm³ by 5 eV. The sphere's plasmon needs ε₁ near −3.5 and a small ε₂.", "The remaining notes are on the crystal's structure and ground state.", "The crystal lies 35 meV per atom above another structure of this formula, one from Alexandria in space group P-62m too but with its atoms arranged differently."]}, "run_times": {"this_property": ["r²SCAN single point with independent-particle optics (9 atoms, 468 k-points, 118 bands, k·p interpolation between the k-points): 75 s on 4 vCPUs (AMD EPYC)."]}}